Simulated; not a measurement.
{"formula": "LaAgSb2", "space_group": "P4/nmm", "property": "the elastic constants, and the bulk, shear and Young's moduli", "method": {"name": "small strains, starting from the crystal as relaxed in LDA", "program": "our DFT code", "run_in": "LDA", "as_run": ["Our DFT code strained the relaxed crystal, in LDA."], "in_general": "The cell is strained slightly along each independent direction, its atoms are relaxed, and the elastic constants are read from the stresses, in the ground state's own method and magnetic order. The moduli are Hill's means for a dense polycrystal at 0 K. They say how a perfect crystal gives at first, and nothing of when it yields or breaks. Our DFT code, VASP or ABINIT gives the forces and stresses, and our own scripts fit the constants to them. Outside our DFT code they also relax the atoms, and they correct VASP's stress for its cutoff."}, "notes": ["Our DFT code strained the relaxed crystal, in LDA."], "structure": {"origin_choice": 2, "cell": {"a": 4.344, "c": 10.546}, "sites": [["La", "2c", 0.25, 0.25, 0.2589], ["Ag", "2a", 0.75, 0.25, 0], ["Sb", "2b", 0.75, 0.25, 0.5], ["Sb", "2c", 0.25, 0.25, 0.8311]], "relaxed_in": "LDA", "starting_structure": "a calculated one from the Materials Project"}, "values": {"bulk_modulus_in_GPa": 76, "shear_modulus_in_GPa": 38, "Young's_modulus_in_GPa": 98}, "notes_on_the_results": {"notes": ["Elastic constants in GPa (atoms relaxed under strains of about 2%, x along a and y in the plane of a and b): C₁₁ = 132, C₁₂ = 61.5, C₁₃ = 54.0, C₃₃ = 93.8, C₄₄ = 38.9, C₆₆ = 57.0.", "A polycrystal, by Hill's mean: bulk modulus 76.1 GPa, shear modulus 38.3 GPa, Young's modulus 98.4 GPa, Poisson's ratio 0.28."]}, "run_times": {"this_calculation": ["Our DFT code, LDA relaxation in a fixed cell for the elastic constants, 4 runs (8 atoms, 1,792 k-points): from 29 s (3 steps) to 1.8 min (6 steps) on 16 vCPUs (AMD EPYC), summing to 4.0 min."]}}